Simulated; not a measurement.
{"formula": "Ag", "space_group": "Fm-3m", "property": "sound speeds, the Debye temperature, and rough estimates of the thermal conductivity", "method": {"name": "Christoffel's equation for sound, starting from the crystal as relaxed in BEEF-vdW", "program": "VASP 6.6.1", "run_in": "BEEF-vdW", "by_quantity": ["Debye temperature, longitudinal speed of sound, transverse speed of sound: BEEF-vdW, from the elastic constants"], "in_general": "The elastic constants, from strained cells in the ground state's own method, give the speeds and the Debye temperature. Cahill's model gives the conductivity of a glass, and Slack's formula a rough one for the crystal, with no scattering calculated and the anharmonicity guessed from Poisson's ratio. In our test on 51 measured crystals, with r²SCAN's elastic constants, Slack's was typically off by a factor of 2.6, either way. The ground state's own program gives the stresses. Our own scripts fit the elastic constants to them, and apply the published formulas."}, "values": {"longitudinal_sound_speed_of_a_polycrystal_in_km/s": 3.32, "shear_sound_speed_of_a_polycrystal_in_km/s": 1.57, "Debye_mean_of_the_sound_speeds_in_km/s": 1.74, "highest_sound_speed_in_any_direction_in_km/s": 3.57, "lowest_sound_speed_in_any_direction_in_km/s": 1.15, "acoustic_impedance_of_a_polycrystal_in_MRayl": 31.8, "Debye_temperature_from_the_elastic_constants_in_K": 196, "least_lattice_thermal_conductivity_at_300_K_by_Cahill's_model_in_W/(m_K)": 0.49, "lattice_thermal_conductivity_at_300_K_by_Slack's_formula_in_W/(m_K)": null}, "structure": {"cell": {"a": 4.212}, "sites": [["Ag", "4a", 0, 0, 0]], "relaxed_in": "BEEF-vdW", "starting_structure": "a measured one from the Crystallography Open Database"}, "notes_on_the_results": {"notes": ["Sound, from the elastic constants by VASP's BEEF-vdW: in a polycrystal 3.32 km/s lengthwise and 1.57 in shear, from a bulk modulus of 74.1 GPa, a shear modulus of 23.8 GPa and a density of 9.59 g/cm³. Its acoustic impedance is 31.8 MRayl.", "The three waves' speeds in km/s are 3.08, 1.94 and 1.94 along a. Over all directions they range from 1.15 to 3.57.", "Debye temperature: 196 K, from a mean speed of 1.74 km/s, which is over the single crystal's directions and weights the slowest waves most.", "Cahill's model gives 0.49 W/(m K) at 300 K for the conductivity that its lattice would have as a glass, which is roughly the least that it could have.", "In BEEF-vdW it is a metal, whose electrons carry and scatter heat, so Slack's estimate is left out."]}, "run_times": {"this_calculation": ["The learned potential PET-OMat, finite-difference Hessian to precondition DFT's relaxation, 2 runs (1 atom): 1 s each on 4 vCPUs (AMD EPYC).", "VASP, BEEF-vdW relaxation in a fixed cell for the elastic constants, 2 runs (1 atom, 27×27×27 k-mesh, 1 step): 83 s to 1.9 min each on 16 vCPUs (AMD EPYC).", "Together these used 52 vCPU-minutes."]}}